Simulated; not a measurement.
{"material": "amorphous Al₀.₇Mg₀.₃O₁.₃₅ on GaN", "family": "amorphous insulators on GaN and silicon carbide", "design": {"channel": "GaN", "host": "Al", "guest": "Mg", "share": 0.3, "nitrogen": 0}, "what": "one cell of amorphous Al₀.₇Mg₀.₃O₁.₃₅", "formula": "Al38Mg16O73", "method": "Quenched from the melt with the learned potential PET-MAD, which also gave the vibrations, and relaxed with its cell in r²SCAN (our DFT code). The gap with vibrations is from one snapshot, so its difference from the gap at rest is noisy. A gap is at Γ. It passes over one filled level for every 20 anions, and up to as many empty ones that are spread over fewer than ten atoms. Our DFT code is version 0.2.0, and VASP is version 6.6.1, in our patched build r10. PET-MAD gives forces in two ways, as the gradient of its energy and by a quicker direct prediction, which needn't agree with it. This cell was quenched with the gradient, and the glasses in the method's own check against measurements with the direct forces. The optical permittivity is from r²SCAN in VASP.", "check_against_measurements": {"summary": "Barriers for holes were compared with 18 photoemission values from three groups, mostly of simple oxides on GaN. A change of insulator within one group's values was 0.63 eV off, against 1.03 eV for predicting no change, but among the metal oxides alone it was hardly better than predicting no change. Barriers for electrons failed the same check (1.6 eV off, no better than no change), and oxynitrides, the interface's own dipole and the other properties are unchecked.", "properties": {"barrier for holes": {"bar": "missed, with an error in a change of 0.63 eV, where 0.5 was allowed and predicting no change gives 1.03", "least_change_taken_as_resolved": "0.65 eV"}}, "failed": {"barrier for electrons": "an error in a change of 1.63 eV, against a bar of 0.50 and 1.60 for predicting no change"}}, "known_limit": "Against 12 measured cases on GaN and SiC, ten of this method's conduction edges were within about 0.8 eV, as often high as low. MgO's was about 3 eV too low, and that of an oxide of Al and Ti 1.5 eV too high. So a change in the barrier for electrons between insulators was no better than predicting none.", "caveats": ["By our own rule, a cell is partly crystallised if its cations' strongest Bragg peak is over half a perfect crystal's. Glassy ones have 0.15 to 0.4 of it, and some lie between.", "The hybrid's gaps of these glasses can miss those of real films by about 2 eV either way. Silica's is 9.9 eV against a measured 8.9 (Afanas'ev and Stesmans, 2000), and MgO's barriers on GaN are 2.3 eV for holes and 0.1 for electrons, against a measured 1.2 and 2.8 (Supardan and colleagues, 2019)."], "quench_ps": 13.8, "partly_crystallised": false, "density_g_cm3": 2.994, "optical_permittivity_zz": 2.725, "gap_ev": {"r2scan": 4.213, "hse06": 5.262, "dielectric_dependent_pbe0": 7.168, "dielectric_dependent_pbe0_with_vibrations": 7.002}, "cations": {"Al": {"anions_around": 4.368, "median_bond_angstrom": 1.794}, "Mg": {"anions_around": 4.75, "median_bond_angstrom": 2.044}}, "largest_force_left_ev_angstrom": 0.016, "structure_from_learned_potential": {"lattice_angstrom": [[11.258, 0.0, 0.0], [0.0, 11.258, 0.0], [0.0, 0.0, 11.258]], "sites_fractional": [["O", 0.9714, 0.981, 0.1132], ["Mg", 0.6585, 0.9795, 0.3593], ["O", 0.1962, 0.52, 0.122], ["Al", 0.7534, 0.5011, 0.3022], ["O", 0.4063, 0.6053, 0.0058], ["O", 0.6958, 0.0216, 0.1105], ["O", 0.1838, 0.9889, 0.3016], ["O", 0.0246, 0.142, 0.9638], ["Al", 0.9398, 0.8402, 0.481], ["Al", 0.1077, 0.0685, 0.0778], ["O", 0.4324, 0.208, 0.6035], ["O", 0.0044, 0.3971, 0.4807], ["O", 0.6792, 0.7953, 0.7679], ["O", 0.6739, 0.1841, 0.8653], ["Mg", 0.857, 0.8341, 0.8091], ["O", 0.3378, 0.829, 0.3906], ["Al", 0.7467, 0.6781, 0.1098], ["O", 0.8724, 0.3626, 0.9095], ["Al", 0.2413, 0.4687, 0.3633], ["Al", 0.4114, 0.8903, 0.2537], ["Al", 0.4555, 0.1586, 0.3554], ["Al", 0.9282, 0.0466, 0.3516], ["Mg", 0.1522, 0.684, 0.5488], ["Al", 0.9534, 0.2704, 0.0106], ["Al", 0.5277, 0.3429, 0.1756], ["Al", 0.1848, 0.1497, 0.2966], ["O", 0.5898, 0.1993, 0.1563], ["Al", 0.8734, 0.5251, 0.9], ["Mg", 0.292, 0.2635, 0.5256], ["Al", 0.2023, 0.3453, 0.1176], ["O", 0.8785, 0.8165, 0.6321], ["O", 0.3769, 0.375, 0.1255], ["O", 0.2113, 0.699, 0.889], ["O", 0.0403, 0.5443, 0.9146], ["Al", 0.1829, 0.0812, 0.67], ["O", 0.5331, 0.9859, 0.7882], ["O", 0.2733, 0.9931, 0.575], ["O", 0.7105, 0.5169, 0.8718], ["O", 0.5168, 0.6357, 0.7882], ["Al", 0.9714, 0.8371, 0.1848], ["Mg", 0.792, 0.2824, 0.7717], ["O", 0.9296, 0.66, 0.4826], ["O", 0.6102, 0.6949, 0.0386], ["O", 0.7842, 0.0974, 0.3156], ["Al", 0.3533, 0.5209, 0.6252], ["Al", 0.6412, 0.7421, 0.3599], ["Al", 0.8995, 0.6593, 0.641], ["Al", 0.6654, 0.4686, 0.582], ["O", 0.3051, 0.1686, 0.3898], ["Mg", 0.4535, 0.0324, 0.5964], ["O", 0.5767, 0.3755, 0.0108], ["O", 0.438, 0.151, 0.9786], ["O", 0.5389, 0.0628, 0.4457], ["O", 0.6831, 0.463, 0.4323], ["O", 0.0556, 0.6496, 0.684], ["O", 0.3243, 0.6679, 0.5824], ["O", 0.2959, 0.5164, 0.7735], ["O", 0.7286, 0.653, 0.2651], ["Mg", 0.0266, 0.5467, 0.1033], ["Al", 0.5494, 0.2528, 0.9244], ["O", 0.4852, 0.9267, 0.0417], ["Al", 0.5226, 0.8235, 0.7659], ["Al", 0.7379, 0.1556, 0.1814], ["Mg", 0.0623, 0.9878, 0.8751], ["O", 0.1978, 0.179, 0.14], ["O", 0.2699, 0.1063, 0.8029], ["O", 0.0383, 0.3605, 0.1045], ["O", 0.8438, 0.5618, 0.0564], ["Al", 0.5245, 0.0621, 0.1023], ["O", 0.7285, 0.8412, 0.442], ["O", 0.9109, 0.4872, 0.2875], ["O", 0.1968, 0.9681, 0.996], ["O", 0.4997, 0.4613, 0.599], ["O", 0.0119, 0.8235, 0.8902], ["O", 0.8361, 0.8051, 0.1049], ["Al", 0.6823, 0.0358, 0.8147], ["O", 0.7971, 0.9678, 0.901], ["O", 0.4369, 0.047, 0.2337], ["O", 0.3588, 0.552, 0.29], ["Al", 0.0645, 0.6875, 0.8358], ["Al", 0.323, 0.2305, 0.8821], ["O", 0.8669, 0.6542, 0.8053], ["O", 0.7608, 0.0275, 0.6798], ["Al", 0.4684, 0.7712, 0.0368], ["O", 0.0834, 0.7348, 0.1594], ["O", 0.9348, 0.886, 0.3243], ["O", 0.3434, 0.7822, 0.1503], ["O", 0.4097, 0.8026, 0.8782], ["Mg", 0.7467, 0.3979, 0.0514], ["Al", 0.8203, 0.9518, 0.0502], ["Al", 0.1585, 0.4488, 0.8418], ["O", 0.6682, 0.3392, 0.6682], ["Al", 0.9907, 0.536, 0.4147], ["O", 0.832, 0.252, 0.1115], ["Al", 0.0309, 0.3124, 0.6108], ["Al", 0.4289, 0.7535, 0.504], ["Al", 0.3548, 0.6479, 0.8539], ["O", 0.7444, 0.5898, 0.635], ["O", 0.5019, 0.8466, 0.6078], ["O", 0.4895, 0.3134, 0.3306], ["Mg", 0.5594, 0.5394, 0.9501], ["Al", 0.6858, 0.6372, 0.7749], ["O", 0.1466, 0.2087, 0.5901], ["O", 0.2927, 0.4354, 0.5073], ["Al", 0.9088, 0.0715, 0.6398], ["O", 0.6582, 0.4356, 0.2004], ["O", 0.4492, 0.3086, 0.8157], ["Mg", 0.5016, 0.4801, 0.3982], ["Mg", 0.1903, 0.799, 0.0298], ["O", 0.0757, 0.3949, 0.7295], ["Al", 0.5142, 0.3136, 0.6717], ["Mg", 0.3715, 0.9855, 0.9102], ["O", 0.025, 0.1615, 0.3144], ["O", 0.9282, 0.0075, 0.5011], ["Mg", 0.2248, 0.7019, 0.2698], ["Al", 0.2159, 0.9288, 0.4421], ["O", 0.5601, 0.8472, 0.2779], ["O", 0.1396, 0.5893, 0.387], ["Al", 0.3472, 0.5275, 0.1309], ["Mg", 0.7091, 0.8728, 0.6065], ["Mg", 0.9997, 0.3292, 0.2858], ["O", 0.9055, 0.2268, 0.6538], ["O", 0.5336, 0.6592, 0.4377], ["O", 0.0421, 0.0254, 0.7134], ["O", 0.1022, 0.8323, 0.485], ["O", 0.1797, 0.3478, 0.2894], ["O", 0.2232, 0.3378, 0.94]]}, "structure_after_r2scan": {"lattice_angstrom": [[10.772, -0.044, 0.013], [-0.044, 11.443, 0.09], [0.013, 0.09, 11.619]], "sites_fractional": [["O", 0.973, 0.9802, 0.1103], ["Mg", 0.6777, 0.9761, 0.3742], ["O", 0.1953, 0.5333, 0.1355], ["Al", 0.7466, 0.5052, 0.3078], ["O", 0.3996, 0.5868, 0.9962], ["O", 0.6973, 0.0481, 0.0848], ["O", 0.1389, 0.0086, 0.333], ["O", 0.015, 0.1459, 0.9639], ["Al", 0.9292, 0.8341, 0.4786], ["Al", 0.1081, 0.0708, 0.0687], ["O", 0.4479, 0.2089, 0.6101], ["O", 0.0124, 0.4162, 0.506], ["O", 0.6744, 0.7888, 0.7724], ["O", 0.6883, 0.1817, 0.8525], ["Mg", 0.8542, 0.8276, 0.8045], ["O", 0.343, 0.8483, 0.398], ["Al", 0.743, 0.6815, 0.115], ["O", 0.8572, 0.3659, 0.9247], ["Al", 0.2425, 0.4687, 0.3557], ["Al", 0.4211, 0.8829, 0.2606], ["Al", 0.4636, 0.1541, 0.3387], ["Al", 0.9602, 0.0359, 0.3495], ["Mg", 0.1452, 0.6795, 0.5377], ["Al", 0.951, 0.2743, 0.0123], ["Al", 0.5261, 0.3386, 0.1879], ["Al", 0.1746, 0.1658, 0.3046], ["O", 0.5826, 0.1897, 0.1942], ["Al", 0.8628, 0.5262, 0.9007], ["Mg", 0.3156, 0.2679, 0.514], ["Al", 0.2055, 0.3411, 0.1184], ["O", 0.8801, 0.8088, 0.6338], ["O", 0.3762, 0.3734, 0.1248], ["O", 0.2059, 0.693, 0.8813], ["O", 0.0381, 0.5381, 0.9122], ["Al", 0.1925, 0.0943, 0.6731], ["O", 0.5311, 0.9821, 0.793], ["O", 0.2744, 0.0034, 0.5774], ["O", 0.6967, 0.5262, 0.8684], ["O", 0.4949, 0.6448, 0.7671], ["Al", 0.9637, 0.8388, 0.1832], ["Mg", 0.82, 0.2864, 0.7691], ["O", 0.9287, 0.6562, 0.4836], ["O", 0.6008, 0.6875, 0.0477], ["O", 0.8026, 0.0694, 0.2986], ["Al", 0.3522, 0.5235, 0.6244], ["Al", 0.6494, 0.7432, 0.3635], ["Al", 0.9002, 0.6548, 0.6393], ["Al", 0.6706, 0.4684, 0.5829], ["O", 0.3084, 0.1645, 0.3869], ["Mg", 0.4606, 0.039, 0.5845], ["O", 0.5925, 0.3575, 0.024], ["O", 0.448, 0.1533, 0.9831], ["O", 0.5464, 0.0657, 0.436], ["O", 0.6793, 0.4682, 0.4365], ["O", 0.0605, 0.6368, 0.6785], ["O", 0.3211, 0.6662, 0.5762], ["O", 0.2842, 0.5071, 0.7662], ["O", 0.7332, 0.655, 0.267], ["Mg", 0.0292, 0.5541, 0.0869], ["Al", 0.5683, 0.2494, 0.9244], ["O", 0.4919, 0.9293, 0.0393], ["Al", 0.5128, 0.8246, 0.7668], ["Al", 0.7438, 0.1504, 0.1885], ["Mg", 0.0457, 0.9957, 0.8677], ["O", 0.1881, 0.1774, 0.1462], ["O", 0.2762, 0.1132, 0.8061], ["O", 0.0411, 0.3687, 0.0955], ["O", 0.8383, 0.5665, 0.0557], ["Al", 0.5214, 0.0618, 0.1043], ["O", 0.7409, 0.8322, 0.452], ["O", 0.9063, 0.4796, 0.2954], ["O", 0.1956, 0.9733, 0.9873], ["O", 0.5031, 0.4592, 0.6108], ["O", 0.0173, 0.8229, 0.8801], ["O", 0.8228, 0.8144, 0.1028], ["Al", 0.6865, 0.0349, 0.8093], ["O", 0.8079, 0.9658, 0.8937], ["O", 0.4248, 0.0356, 0.2288], ["O", 0.3698, 0.5458, 0.2828], ["Al", 0.0557, 0.679, 0.8242], ["Al", 0.3297, 0.2331, 0.8844], ["O", 0.8769, 0.6517, 0.8056], ["O", 0.7584, 0.0158, 0.6754], ["Al", 0.4666, 0.7783, 0.0374], ["O", 0.0732, 0.738, 0.1392], ["O", 0.9385, 0.8716, 0.3228], ["O", 0.3558, 0.7763, 0.1594], ["O", 0.4094, 0.7985, 0.888], ["Mg", 0.7575, 0.4011, 0.0749], ["Al", 0.8173, 0.9574, 0.0418], ["Al", 0.1476, 0.4383, 0.8389], ["O", 0.6862, 0.3466, 0.6731], ["Al", 0.9885, 0.5329, 0.4168], ["O", 0.8411, 0.2594, 0.1334], ["Al", 0.0332, 0.3131, 0.6148], ["Al", 0.4269, 0.76, 0.5065], ["Al", 0.3513, 0.6385, 0.8532], ["O", 0.7398, 0.5929, 0.6381], ["O", 0.5032, 0.851, 0.6097], ["O", 0.4811, 0.3167, 0.3365], ["Mg", 0.5629, 0.5254, 0.9732], ["Al", 0.6631, 0.6343, 0.7675], ["O", 0.1679, 0.2283, 0.6014], ["O", 0.3073, 0.442, 0.4948], ["Al", 0.9077, 0.0668, 0.6264], ["O", 0.6499, 0.4442, 0.2055], ["O", 0.4626, 0.3097, 0.8228], ["Mg", 0.4922, 0.4812, 0.4044], ["Mg", 0.1587, 0.8059, 0.9964], ["O", 0.0385, 0.3732, 0.7522], ["Al", 0.5262, 0.3141, 0.6813], ["Mg", 0.3784, 0.9884, 0.9089], ["O", 0.0126, 0.183, 0.33], ["O", 0.9243, 0.9997, 0.4945], ["Mg", 0.2134, 0.6832, 0.2396], ["Al", 0.21, 0.9361, 0.4524], ["O", 0.5788, 0.8542, 0.2827], ["O", 0.1391, 0.5888, 0.3755], ["Al", 0.3526, 0.5263, 0.1302], ["Mg", 0.7047, 0.8618, 0.6112], ["Mg", 0.9838, 0.3291, 0.2595], ["O", 0.9046, 0.218, 0.6365], ["O", 0.5326, 0.667, 0.439], ["O", 0.0442, 0.0346, 0.7089], ["O", 0.1, 0.8317, 0.4931], ["O", 0.1787, 0.3476, 0.284], ["O", 0.2238, 0.3359, 0.9407]]}, "run_times": ["r²SCAN and HSE06 on the channel's crystal in our DFT code (4 atoms): 11 s on 16 vCPUs (Intel Xeon).", "melt and quench of the insulator on the channel with PET-MAD, 10 runs (311 atoms): 880 to 2,045 s each on 16 vCPUs (AMD EPYC, Intel Xeon).", "r²SCAN relaxation of the stack in our DFT code, 10 runs (401 atoms): 300 to 602 s each on 16 vCPUs (AMD EPYC, Intel Xeon).", "melt, quench and vibrations of the glass with PET-MAD, on its energy's gradient, 6 runs (127 atoms): 3,859 to 5,765 s each on 4 vCPUs (AMD EPYC).", "r²SCAN relaxation of the glass in our DFT code, 6 runs (127 atoms): 131 to 364 s each on 16 vCPUs (AMD EPYC, Intel Xeon).", "levels of the glass in our DFT code, once with HSE06 and twice with dielectric-dependent PBE0, 6 runs (127 atoms): 166 to 451 s each on 16 vCPUs (AMD EPYC, Intel Xeon)."]}